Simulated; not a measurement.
{"formula": "CaRh2GaSn", "space_group": "P4/nmm", "property": "optical response and colour of a metal", "method": {"name": "r²SCAN", "program": "dft", "known_error": "In our tests on 21 metals, its reflectance near 633 nm missed the measured one by 4 percentage points in the median, but by 19 to 28 in copper, TiN and AuAl₂, and in an earlier test by 38 in VN."}, "notes": ["The spectrum is that of independent particles, without local fields or spin–orbit coupling. The free electrons' damping isn't calculated, but taken as 0.1 eV. The transitions between bands are smeared by 0.1 eV, and their lifetimes, which would smooth peaks and dips, are left out.", "A reflectance is a flat surface's at normal incidence, and the colour is that of its mirror reflection in daylight. They and ε are means over polarisations. The film is free-standing and has that mean ε, and the sunlight is AM1.5G. The sphere is far smaller than the wavelength, and a value for a range is a mean over photon energy. The dip is the lowest clear local minimum from 390 to 750 nm, and its place is only rough.", "The lowest plasmon is taken as the first energy at which ε₁ rises through zero with an ε₂ under 2, or under 5 if that zero is sharp. The strongest peak of energy loss can lie far higher. Over 8 eV ε₁ often grazes zero, so the plasmon can be many eV wide, and another zero could have counted. Its energy hasn't been tested against measurement."], "values": {"unscreened_plasma_energy_of_free_electrons_eV": 4.09, "least_unscreened_plasma_energy_over_polarisations_eV": 3.18, "polarisation_of_plasmon_and_onset": "across c", "lowest_plasmon_eV": 12.46, "interband_onset_eV": null, "reflectance_percent": {"450 nm": 54, "550 nm": 58, "633 nm": 54, "650 nm": 54}, "permittivity_at_633_nm": {"ε1": -3.2, "ε2": 16}, "dip_in_reflectance": {"wavelength_nm": 650, "reflectance_percent": 54}, "interband_ε2": {"0.5 eV": 80, "0.75 eV": 46, "1 eV": 34, "1.25 eV": 25, "1.5 eV": 20, "2 eV": 16, "3 eV": 7.4, "5 eV": 5.1}, "plasmonic_quality_−ε1/ε2_at_633_nm": 0.19, "colour_CIELAB": {"L*": 80, "a*": -4, "b*": 4, "C*": 5}, "sunlight_absorbed_by_an_opaque_piece_percent": 38, "daylight_through_a_10_nm_film_percent": 29, "width_of_hyperbolic_range_eV": 0.0, "absorption_of_a_small_sphere_in_water_um2_per_um3": {"400 to 700 nm": 24, "700 to 1350 nm": 6.1}, "mean_interband_ε2_from_800_to_2500_nm": 37}, "structure": {"origin_choice": 2, "cell": {"a": 4.415, "c": 10.062}, "sites": [["Ca", "2c", 0.25, 0.25, 0.2225], ["Rh", "2a", 0.75, 0.25, 0], ["Rh", "2c", 0.25, 0.25, 0.6433], ["Ga", "2c", 0.25, 0.25, 0.8878], ["Sn", "2b", 0.75, 0.25, 0.5]], "relaxed_in": "r²SCAN", "starting_structure": "a calculated one from the Open Quantum Materials Database"}, "ground_state": {"method": "r²SCAN", "program": "dft", "energy_above_hull_meV_per_atom": 47, "magnetic_order": "none"}, "notes_on_the_results": {"notes": ["The free electrons' plasma energy is 4.09 eV (4.5 across c and 3.2 along c). The plasmon is given for light polarised across c, where the crystal conducts best. That polarisation's ε₁ first rises through zero at 3.84 eV, but with an ε₂ of 5.2 that is too damped to count as a plasmon. The lowest zero that is sharp, or has little loss, is the plasmon at 12.46 eV.", "Up to 8 eV, the mean ε₂ of the transitions between bands has a local peak of 6.3 at 5.6 eV. For light polarised across c, the ε₂ of the transitions between bands is already over 1 at 0.3 eV, the lowest energy that is looked at, so no onset is given. A clear window, in which it stays under 1 just above the plasmon, is looked for only where the plasmon lies under 5 eV.", "At 633 nm, depending on the polarisation, it reflects 51% across c and 60% along c, a contrast of 9 points.", "Between 0.5 and 5 eV, a small sphere of it in water absorbs with its most prominent peak at 4.84 eV, where its cross-section for each volume is 68 μm² per μm³ and ε is −0.19 + 5.2i for the polarisation that absorbs most. The sphere's plasmon needs ε₁ near −3.5 and a small ε₂.", "From 3.85 eV to 4.61 eV, ε₁ is negative for one polarisation and positive for another, and that is the widest of several such stretches. But to count as hyperbolic it has to be larger in size than ε₂ in both, and no such range is 0.05 eV wide. Within that stretch it comes nearest at 4.24 eV, where ε is 0.95 + 6.1i across c and −0.61 + 6.1i along c."]}, "run_times": {"this_property": ["r²SCAN single point with independent-particle optics (10 atoms, 294 k-points, 147-point k-mesh for the optics, 161 bands, k·p interpolation between the k-points): 1.9 min on 4 vCPUs (Intel Xeon)."]}}